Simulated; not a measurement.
{"formula": "RbAu", "space_group": "Pm-3m", "property": "refractive index and optical absorption", "method": {"name": "r²SCAN with spin–orbit coupling, by independent particles, with the shift that would give HSE06's gap without the coupling, and without excitons, local fields or phonons", "program": "dft", "known_error": "In our tests it missed 15 measured gaps of compounds of Tl, Pb or Bi by 0.4 eV on average, mostly too low, and eight refractive indices were 4% too high."}, "notes": ["Each transition is smeared by 0.1 eV, which limits how well an onset is placed.", "The remaining notes are on the crystal's structure and ground state.", "A real form can lie above another if it is made at high pressure or temperature. DFT can also misrank two forms, as r²SCAN puts rutile above anatase, and hcp Co above bcc.", "In an intermetallic compound, boride, carbide or silicide of a transition metal, the gap in r²SCAN can be too wide as well as too narrow."], "caution": "Some of these results are doubtful; see the notes after them.", "values": {"refractive_index_at_long_wavelengths": 2.58, "electronic_permittivity": 6.66, "refractive_index_at_589_nm": 3.27, "abbe_number": null, "onset_of_direct_absorption_at_1_per_μm_eV": 1.51, "onset_above_band_gap_eV": 1.24, "onset_of_direct_absorption_at_10_per_μm_eV": 2.04, "direct_absorption_at_589_nm_per_μm": 12, "efficiency_of_an_ideal_solar_cell_0.5_μm_thick_by_direct_absorption_percent": 1.3}, "structure": {"cell": {"a": 4.098}, "sites": [["Rb", "1a", 0, 0, 0], ["Au", "1b", 0.5, 0.5, 0.5]], "relaxed_in": "r²SCAN", "starting_structure": "a measured one from the Crystallography Open Database"}, "ground_state": {"method": "r²SCAN", "program": "dft", "energy_above_hull_meV_per_atom": 24, "magnetic_order": "none"}, "notes_on_the_results": {"notes": ["Every transition is moved down by 0.11 eV, which without the coupling would make the least direct gap 1.81 eV, as in HSE06. The coupling narrows r²SCAN's least direct gap by 0.50 eV, to 1.41 eV, which the shift makes 1.31 eV. It narrows r²SCAN's band gap by 0.04 eV, and the same change turns the 0.31 eV in HSE06 into 0.27 eV.", "Up to 8 eV, the mean ε₂, smoothed, has a peak of 11 at 3.3 eV.", "Light of 589 nm lies above the direct gap, so the index there is the real part of a complex one, which we haven't tested and which can change fast with the wavelength. The index doesn't rise from 656 nm to 486, where it is 3.25 and 3.18, so it has no Abbe number.", "Sunlight (AM1.5G) offers 69.0 mA/cm² above the band gap of 0.27 eV, of which a film 500 nm thick on a mirror, with no reflection at its front, absorbs 29.7 by direct transitions. With only the radiative loss of a perfect absorber with that gap, a film's efficiency would be 1.3%. With so indirect a gap a real film also absorbs with a phonon's help, as silicon does, and could be far more efficient.", "Without the coupling, by the same functional and shift, absorption would reach 1 per μm at 1.83 eV, which is 1.52 eV above its band gap of 0.31 eV; at 589 nm the absorption would be 8.5 per μm and the index 3.32; a film's efficiency would be 1.0%.", "The onsets share the error of HSE06's gap. In our tests on 27 semiconductors to which it gave under 1 eV, HSE06 missed the measured gap by 0.2 eV on average.", "The remaining notes are on the crystal's structure and ground state.", "The crystal lies 24 meV per atom above another structure of this formula, one from Alexandria in space group Cmcm."]}, "run_times": {"this_property": ["r²SCAN single point (2 atoms, 128 k-points): 4 s on 4 vCPUs (AMD EPYC).", "HSE06 single point (2 atoms, 256 k-points): 4 s on 16 vCPUs (AMD EPYC).", "r²SCAN+SOC single point with band energies (2 atoms, 128 k-points, with a search for the band edges over many further k-points): 7 s on 4 vCPUs (AMD EPYC).", "r²SCAN+SOC single point with independent-particle optics (2 atoms, 500 k-points, 62,500-point k-mesh for the optics, 26 empty bands): 2.5 min on 16 vCPUs (AMD EPYC).", "r²SCAN single point with independent-particle optics, 2 runs (2 atoms, 13 empty bands): 6 s (256 k-points) and 68 s (500 k-points, 62,500-point k-mesh for the optics) on 4 vCPUs (AMD EPYC).", "Together these used 46 vCPU-minutes."]}}